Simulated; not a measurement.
{"material": "amorphous Ta₀.₆Si₀.₄O₁.₆₇N₀.₄₂ on GaN", "family": "amorphous insulators on GaN and silicon carbide", "design": {"channel": "GaN", "host": "Ta", "guest": "Si", "share": 0.4, "nitrogen": 0.2}, "what": "one periodic stack of amorphous Ta₀.₆Si₀.₄O₁.₆₇N₀.₄₂ and GaN(0001), with two interfaces", "formula": "Ga120Ta21H18N137O64Si14", "method": "Quenched from the melt with the learned potential PET-MAD, and partly relaxed in r²SCAN with the channel's inner planes held. The barriers use this stack's line-up, HSE06 edges for the channel, and dielectric-dependent PBE0 edges for the vibrating glass. The channel is two mirrored halves, whose backs are capped with hydrogen and face each other across a gap.", "check_against_measurements": {"summary": "Barriers for holes were compared with 18 photoemission values from three groups, mostly of simple oxides on GaN. A change of insulator within one group's values was 0.63 eV off, against 1.03 eV for predicting no change, but among the metal oxides alone it was hardly better than predicting no change. Barriers for electrons failed the same check (1.6 eV off, no better than no change), and oxynitrides, the interface's own dipole and the other properties are unchecked.", "properties": {"barrier for holes": {"bar": "missed, with an error in a change of 0.63 eV, where 0.5 was allowed and predicting no change gives 1.03", "least_change_taken_as_resolved": "0.65 eV"}}, "failed": {"barrier for electrons": "an error in a change of 1.63 eV, against a bar of 0.50 and 1.60 for predicting no change"}}, "caveats": ["The hybrid's gaps of these glasses can miss those of real films by about 2 eV either way. Silica's is 9.9 eV against a measured 8.9 (Afanas'ev and Stesmans, 2000), and MgO's barriers on GaN are 2.3 eV for holes and 0.1 for electrons, against a measured 1.2 and 2.8 (Supardan and colleagues, 2019)."], "caution": "Some of these results are doubtful; see the notes after them.", "against_photoemission": "This very pair wasn't compared. In the check's Ta₂O₅ on GaN, the insulator's conduction edge over the channel's valence edge is 0.78 eV above one group's measured value, and the barrier for holes is 0.44 eV above one group's measured value. Nitrogen moves the valence edge, and this design may miss by another amount.", "quench_ps": 13.8, "barriers_ev": {"electrons": 1.335, "holes": 0.428}, "r2scan_gap_at_one_k_point_ev": 1.893, "largest_force_left_ev_angstrom": 0.092, "structure_from_learned_potential": {"lattice_angstrom": [[9.567, 5.524, 0.0], [-9.567, 5.524, 0.0], [0.0, 0.0, 46.23]], "sites_fractional": [["Ga", 0.998, 0.4975, 0.604], ["Ga", 0.1682, 0.8292, 0.6065], ["Ga", 0.015, 0.9957, 0.6114], ["Ga", 0.163, 0.3207, 0.6082], ["Ga", 0.3285, 0.6595, 0.6062], ["Ga", 0.3395, 0.1688, 0.6044], ["Ga", 0.4961, 0.4952, 0.6041], ["Ga", 0.6679, 0.8252, 0.6086], ["Ga", 0.5021, 0.9984, 0.6072], ["Ga", 0.669, 0.3349, 0.6041], ["Ga", 0.833, 0.6649, 0.6069], ["Ga", 0.8358, 0.1608, 0.6046], ["N", 0.1693, 0.6664, 0.5919], ["N", 0.3355, 0.9971, 0.594], ["N", 0.1685, 0.162, 0.5923], ["N", 0.3268, 0.4935, 0.5929], ["N", 0.4995, 0.8281, 0.5944], ["N", 0.5025, 0.3336, 0.5905], ["N", 0.664, 0.6618, 0.5925], ["N", 0.8404, 0.9916, 0.5946], ["N", 0.6679, 0.1649, 0.5928], ["N", 0.8337, 0.5013, 0.5915], ["N", 0.0035, 0.8293, 0.5935], ["N", 0.0015, 0.3297, 0.5932], ["Ga", 0.1674, 0.6674, 0.5501], ["Ga", 0.3335, 0.9993, 0.5508], ["Ga", 0.1658, 0.1657, 0.5507], ["Ga", 0.3317, 0.4987, 0.5506], ["Ga", 0.5003, 0.8324, 0.5513], ["Ga", 0.5002, 0.3336, 0.5493], ["Ga", 0.6667, 0.6666, 0.5506], ["Ga", 0.8351, 0.9975, 0.5518], ["Ga", 0.6667, 0.1664, 0.5504], ["Ga", 0.8333, 0.5011, 0.5499], ["Ga", 0.0005, 0.8337, 0.5513], ["Ga", 0.001, 0.3328, 0.5506], ["N", 0.0, 0.5, 0.5369], ["N", 0.1667, 0.8333, 0.5369], ["N", 0.0, 0.0, 0.5369], ["N", 0.1667, 0.3333, 0.5369], ["N", 0.3333, 0.6667, 0.5369], ["N", 0.3333, 0.1667, 0.5369], ["N", 0.5, 0.5, 0.5369], ["N", 0.6667, 0.8333, 0.5369], ["N", 0.5, 0.0, 0.5369], ["N", 0.6667, 0.3333, 0.5369], ["N", 0.8333, 0.6667, 0.5369], ["N", 0.8333, 0.1667, 0.5369], ["Ga", 0.0, 0.5, 0.4946], ["Ga", 0.1667, 0.8333, 0.4946], ["Ga", 0.0, 0.0, 0.4946], ["Ga", 0.1667, 0.3333, 0.4946], ["Ga", 0.3333, 0.6667, 0.4946], ["Ga", 0.3333, 0.1667, 0.4946], ["Ga", 0.5, 0.5, 0.4946], ["Ga", 0.6667, 0.8333, 0.4946], ["Ga", 0.5, 0.0, 0.4946], ["Ga", 0.6667, 0.3333, 0.4946], ["Ga", 0.8333, 0.6667, 0.4946], ["Ga", 0.8333, 0.1667, 0.4946], ["N", 0.1667, 0.6667, 0.4807], ["N", 0.3333, 1.0, 0.4807], ["N", 0.1667, 0.1667, 0.4807], ["N", 0.3333, 0.5, 0.4807], ["N", 0.5, 0.8333, 0.4807], ["N", 0.5, 0.3333, 0.4807], ["N", 0.6667, 0.6667, 0.4807], ["N", 0.8333, 1.0, 0.4807], ["N", 0.6667, 0.1667, 0.4807], ["N", 0.8333, 0.5, 0.4807], ["N", 0.0, 0.8333, 0.4807], ["N", 1.0, 0.3333, 0.4807], ["Ga", 0.1667, 0.6667, 0.4384], ["Ga", 0.3333, 1.0, 0.4384], ["Ga", 0.1667, 0.1667, 0.4384], ["Ga", 0.3333, 0.5, 0.4384], ["Ga", 0.5, 0.8333, 0.4384], ["Ga", 0.5, 0.3333, 0.4384], ["Ga", 0.6667, 0.6667, 0.4384], ["Ga", 0.8333, 1.0, 0.4384], ["Ga", 0.6667, 0.1667, 0.4384], ["Ga", 0.8333, 0.5, 0.4384], ["Ga", 0.0, 0.8333, 0.4384], ["Ga", 1.0, 0.3333, 0.4384], ["N", 0.0, 0.5, 0.4245], ["N", 0.1667, 0.8333, 0.4245], ["N", 0.0, 0.0, 0.4245], ["N", 0.1667, 0.3333, 0.4245], ["N", 0.3333, 0.6667, 0.4245], ["N", 0.3333, 0.1667, 0.4245], ["N", 0.5, 0.5, 0.4245], ["N", 0.6667, 0.8333, 0.4245], ["N", 0.5, 0.0, 0.4245], ["N", 0.6667, 0.3333, 0.4245], ["N", 0.8333, 0.6667, 0.4245], ["N", 0.8333, 0.1667, 0.4245], ["Ga", 0.0, 0.5, 0.3822], ["Ga", 0.1667, 0.8333, 0.3822], ["Ga", 0.0, 0.0, 0.3822], ["Ga", 0.1667, 0.3333, 0.3822], ["Ga", 0.3333, 0.6667, 0.3822], ["Ga", 0.3333, 0.1667, 0.3822], ["Ga", 0.5, 0.5, 0.3822], ["Ga", 0.6667, 0.8333, 0.3822], ["Ga", 0.5, 0.0, 0.3822], ["Ga", 0.6667, 0.3333, 0.3822], ["Ga", 0.8333, 0.6667, 0.3822], ["Ga", 0.8333, 0.1667, 0.3822], ["N", 0.1667, 0.6667, 0.3684], ["N", 0.3333, 1.0, 0.3684], ["N", 0.1667, 0.1667, 0.3684], ["N", 0.3333, 0.5, 0.3684], ["N", 0.5, 0.8333, 0.3684], ["N", 0.5, 0.3333, 0.3684], ["N", 0.6667, 0.6667, 0.3684], ["N", 0.8333, 1.0, 0.3684], ["N", 0.6667, 0.1667, 0.3684], ["N", 0.8333, 0.5, 0.3684], ["N", 0.0, 0.8333, 0.3684], ["N", 1.0, 0.3333, 0.3684], ["H", 0.3333, 1.0, 0.3463], ["H", 0.1667, 0.1667, 0.3463], ["H", 0.3333, 0.5, 0.3463], ["H", 0.5, 0.8333, 0.3463], ["H", 0.6667, 0.6667, 0.3463], ["H", 0.6667, 0.1667, 0.3463], ["H", 0.8333, 0.5, 0.3463], ["H", 0.0, 0.8333, 0.3463], ["H", 1.0, 0.3333, 0.3463], ["Ga", 0.004, 0.5012, 0.9999], ["Ga", 0.1671, 0.8384, 0.0012], ["Ga", 0.0008, 0.0059, 0.0003], ["Ga", 0.1643, 0.3332, 0.0022], ["Ga", 0.3348, 0.6727, 0.9995], ["Ga", 0.3382, 0.1726, 0.9979], ["Ga", 0.499, 0.5033, 0.9995], ["Ga", 0.669, 0.8388, 0.0003], ["Ga", 0.5029, 0.0036, 0.0007], ["Ga", 0.6708, 0.3384, 0.0018], ["Ga", 0.8339, 0.6712, 0.9998], ["Ga", 0.8332, 0.1693, 0.0022], ["N", 0.1672, 0.6706, 0.0138], ["N", 0.3345, 0.0055, 0.014], ["N", 0.1713, 0.1687, 0.0139], ["N", 0.332, 0.5046, 0.0135], ["N", 0.5018, 0.8362, 0.0141], ["N", 0.5024, 0.3392, 0.014], ["N", 0.6658, 0.669, 0.0131], ["N", 0.8339, 0.0023, 0.0154], ["N", 0.6673, 0.1697, 0.0152], ["N", 0.8388, 0.5065, 0.0132], ["N", 0.9997, 0.8372, 0.0134], ["N", 0.0002, 0.3353, 0.0152], ["Ga", 0.167, 0.667, 0.056], ["Ga", 0.3338, 0.0015, 0.056], ["Ga", 0.1678, 0.1664, 0.056], ["Ga", 0.3336, 0.5012, 0.0559], ["Ga", 0.5004, 0.8337, 0.0561], ["Ga", 0.4996, 0.3337, 0.056], ["Ga", 0.6663, 0.6669, 0.0557], ["Ga", 0.8334, 0.0, 0.0567], ["Ga", 0.6666, 0.1666, 0.0568], ["Ga", 0.8346, 0.5011, 0.0559], ["Ga", 0.0, 0.834, 0.056], ["Ga", 1.0, 0.3336, 0.0568], ["N", 0.0, 0.5, 0.07], ["N", 0.1667, 0.8333, 0.07], ["N", 0.0, 0.0, 0.07], ["N", 0.1667, 0.3333, 0.07], ["N", 0.3333, 0.6667, 0.07], ["N", 0.3333, 0.1667, 0.07], ["N", 0.5, 0.5, 0.07], ["N", 0.6667, 0.8333, 0.07], ["N", 0.5, 0.0, 0.07], ["N", 0.6667, 0.3333, 0.07], ["N", 0.8333, 0.6667, 0.07], ["N", 0.8333, 0.1667, 0.07], ["Ga", 0.0, 0.5, 0.1124], ["Ga", 0.1667, 0.8333, 0.1124], ["Ga", 0.0, 0.0, 0.1124], ["Ga", 0.1667, 0.3333, 0.1124], ["Ga", 0.3333, 0.6667, 0.1124], ["Ga", 0.3333, 0.1667, 0.1124], ["Ga", 0.5, 0.5, 0.1124], ["Ga", 0.6667, 0.8333, 0.1124], ["Ga", 0.5, 0.0, 0.1124], ["Ga", 0.6667, 0.3333, 0.1124], ["Ga", 0.8333, 0.6667, 0.1124], ["Ga", 0.8333, 0.1667, 0.1124], ["N", 0.1667, 0.6667, 0.1262], ["N", 0.3333, 1.0, 0.1262], ["N", 0.1667, 0.1667, 0.1262], ["N", 0.3333, 0.5, 0.1262], ["N", 0.5, 0.8333, 0.1262], ["N", 0.5, 0.3333, 0.1262], ["N", 0.6667, 0.6667, 0.1262], ["N", 0.8333, 1.0, 0.1262], ["N", 0.6667, 0.1667, 0.1262], ["N", 0.8333, 0.5, 0.1262], ["N", 0.0, 0.8333, 0.1262], ["N", 1.0, 0.3333, 0.1262], ["Ga", 0.1667, 0.6667, 0.1685], ["Ga", 0.3333, 1.0, 0.1685], ["Ga", 0.1667, 0.1667, 0.1685], ["Ga", 0.3333, 0.5, 0.1685], ["Ga", 0.5, 0.8333, 0.1685], ["Ga", 0.5, 0.3333, 0.1685], ["Ga", 0.6667, 0.6667, 0.1685], ["Ga", 0.8333, 1.0, 0.1685], ["Ga", 0.6667, 0.1667, 0.1685], ["Ga", 0.8333, 0.5, 0.1685], ["Ga", 0.0, 0.8333, 0.1685], ["Ga", 1.0, 0.3333, 0.1685], ["N", 0.0, 0.5, 0.1824], ["N", 0.1667, 0.8333, 0.1824], ["N", 0.0, 0.0, 0.1824], ["N", 0.1667, 0.3333, 0.1824], ["N", 0.3333, 0.6667, 0.1824], ["N", 0.3333, 0.1667, 0.1824], ["N", 0.5, 0.5, 0.1824], ["N", 0.6667, 0.8333, 0.1824], ["N", 0.5, 0.0, 0.1824], ["N", 0.6667, 0.3333, 0.1824], ["N", 0.8333, 0.6667, 0.1824], ["N", 0.8333, 0.1667, 0.1824], ["Ga", 0.0, 0.5, 0.2247], ["Ga", 0.1667, 0.8333, 0.2247], ["Ga", 0.0, 0.0, 0.2247], ["Ga", 0.1667, 0.3333, 0.2247], ["Ga", 0.3333, 0.6667, 0.2247], ["Ga", 0.3333, 0.1667, 0.2247], ["Ga", 0.5, 0.5, 0.2247], ["Ga", 0.6667, 0.8333, 0.2247], ["Ga", 0.5, 0.0, 0.2247], ["Ga", 0.6667, 0.3333, 0.2247], ["Ga", 0.8333, 0.6667, 0.2247], ["Ga", 0.8333, 0.1667, 0.2247], ["N", 0.1667, 0.6667, 0.2386], ["N", 0.3333, 1.0, 0.2386], ["N", 0.1667, 0.1667, 0.2386], ["N", 0.3333, 0.5, 0.2386], ["N", 0.5, 0.8333, 0.2386], ["N", 0.5, 0.3333, 0.2386], ["N", 0.6667, 0.6667, 0.2386], ["N", 0.8333, 1.0, 0.2386], ["N", 0.6667, 0.1667, 0.2386], ["N", 0.8333, 0.5, 0.2386], ["N", 0.0, 0.8333, 0.2386], ["N", 1.0, 0.3333, 0.2386], ["H", 0.3333, 1.0, 0.2606], ["H", 0.1667, 0.1667, 0.2606], ["H", 0.3333, 0.5, 0.2606], ["H", 0.5, 0.8333, 0.2606], ["H", 0.6667, 0.6667, 0.2606], ["H", 0.6667, 0.1667, 0.2606], ["H", 0.8333, 0.5, 0.2606], ["H", 0.0, 0.8333, 0.2606], ["H", 1.0, 0.3333, 0.2606], ["N", 0.1013, 0.5991, 0.6954], ["O", 0.7487, 0.6137, 0.7403], ["Ta", 0.1316, 0.5196, 0.728], ["O", 0.6209, 0.4762, 0.8551], ["Ta", 0.8274, 0.7204, 0.9212], ["O", 0.8178, 0.1317, 0.6439], ["N", 0.6931, 0.6471, 0.7963], ["Si", 0.5458, 0.236, 0.769], ["O", 0.9959, 0.5302, 0.642], ["O", 0.4163, 0.7062, 0.7831], ["Ta", 0.3212, 0.3475, 0.9387], ["O", 0.0128, 0.7914, 0.6898], ["O", 0.8259, 0.6815, 0.9596], ["O", 0.2652, 0.4927, 0.7036], ["Ta", 0.4887, 0.0035, 0.8201], ["O", 0.2389, 0.4532, 0.917], ["O", 0.5947, 0.3966, 0.7731], ["N", 0.2671, 0.0472, 0.6903], ["O", 0.7017, 0.994, 0.9068], ["Si", 0.3679, 0.5434, 0.7771], ["Si", 0.4136, 0.0976, 0.7131], ["N", 0.9597, 0.3448, 0.7982], ["N", 0.1936, 0.521, 0.8386], ["N", 0.6342, 0.2282, 0.9036], ["Ta", 0.1523, 0.8323, 0.7821], ["O", 0.3482, 0.9318, 0.7799], ["Si", 0.6283, 0.5522, 0.766], ["O", 0.4617, 0.4939, 0.9599], ["O", 0.3479, 0.3157, 0.6863], ["Ta", 0.3022, 0.4575, 0.6667], ["O", 0.083, 0.6717, 0.8587], ["O", 0.6713, 0.3258, 0.9622], ["O", 0.5091, 0.1687, 0.8015], ["N", 0.1143, 0.6633, 0.8021], ["Ta", 0.0226, 0.2917, 0.8339], ["O", 0.8418, 0.1705, 0.9626], ["Ta", 0.3215, 0.8495, 0.9406], ["O", 0.1178, 0.0113, 0.8645], ["O", 0.2667, 0.6097, 0.6477], ["Ta", 0.9914, 0.9528, 0.8339], ["N", 0.1097, 0.013, 0.648], ["O", 0.5401, 0.2368, 0.6951], ["N", 0.5848, 0.0656, 0.8579], ["Ta", 0.7559, 0.5958, 0.8272], ["O", 0.3319, 0.8294, 0.8342], ["Si", 0.2438, 0.1682, 0.6648], ["O", 0.9803, 0.321, 0.7264], ["O", 0.1782, 0.8016, 0.6497], ["Ta", 0.7777, 0.9558, 0.7321], ["O", 0.5822, 0.9632, 0.7941], ["Ta", 0.5234, 0.1832, 0.9424], ["O", 0.3843, 0.2159, 0.6433], ["Si", 0.1294, 0.6312, 0.6609], ["O", 0.8327, 0.7223, 0.644], ["O", 0.3789, 0.4775, 0.808], ["O", 0.7455, 0.0512, 0.7013], ["Ta", 0.8341, 0.0193, 0.9411], ["O", 0.5214, 0.998, 0.6474], ["O", 0.2188, 0.4683, 0.7617], ["Si", 0.7283, 0.7259, 0.6677], ["O", 0.429, 0.3707, 0.8987], ["O", 0.2259, 0.741, 0.9068], ["Ta", 0.911, 0.7634, 0.7243], ["O", 0.4031, 0.1622, 0.8632], ["O", 0.6898, 0.8706, 0.9606], ["O", 0.1848, 0.1838, 0.9123], ["N", 0.6536, 0.8164, 0.6512], ["O", 0.5909, 0.8283, 0.7386], ["Ta", 0.2535, 0.1948, 0.876], ["O", 0.9312, 0.9216, 0.7417], ["Si", 0.5383, 0.5096, 0.8803], ["O", 0.8781, 0.8988, 0.9126], ["O", 0.6517, 0.6167, 0.9031], ["O", 0.0321, 0.4838, 0.9612], ["O", 0.9578, 0.6859, 0.9038], ["O", 0.4709, 0.495, 0.6445], ["O", 0.8531, 0.7683, 0.8468], ["O", 0.7948, 0.8189, 0.6973], ["Si", 0.3193, 0.4787, 0.8404], ["O", 0.9669, 0.5017, 0.7573], ["Si", 0.0736, 0.6441, 0.8931], ["O", 0.6644, 0.3755, 0.6425], ["Si", 0.1931, 0.6719, 0.8349], ["N", 0.1715, 0.2886, 0.6493], ["O", 0.8873, 0.2784, 0.8594], ["Ta", 0.8681, 0.263, 0.7598], ["N", 0.8285, 0.0788, 0.762], ["O", 0.1592, 0.3176, 0.9618], ["O", 0.419, 0.1674, 0.7452], ["O", 0.6498, 0.5657, 0.6825], ["Si", 0.9756, 0.5067, 0.7926], ["Si", 0.1412, 0.9088, 0.6708], ["O", 0.4495, 0.5662, 0.8627], ["O", 0.4517, 0.977, 0.7217], ["Ta", 0.7502, 0.1583, 0.8878], ["Ta", 0.5449, 0.3743, 0.67], ["O", 0.0631, 0.7819, 0.7466], ["O", 0.1783, 0.8475, 0.9606], ["N", 0.0854, 0.9317, 0.8023], ["N", 0.9546, 0.0987, 0.8272], ["O", 0.4848, 0.5424, 0.7553], ["O", 0.6838, 0.2335, 0.7566], ["N", 0.4896, 0.0139, 0.96], ["O", 0.0151, 0.4839, 0.9024], ["N", 0.3701, 0.2097, 0.9562], ["Ta", 0.0596, 0.3871, 0.9314], ["Ta", 0.6728, 0.994, 0.6639], ["O", 0.3908, 0.0167, 0.909], ["O", 0.9303, 0.2125, 0.9122], ["O", 0.2714, 0.7167, 0.7415], ["O", 0.9808, 0.0185, 0.9615], ["Ta", 0.4404, 0.8474, 0.7558], ["Si", 0.4917, 0.1097, 0.882], ["O", 0.3428, 0.7163, 0.9603], ["O", 0.8475, 0.5072, 0.8105], ["N", 0.2141, 0.3051, 0.8502]]}, "structure_after_r2scan": {"lattice_angstrom": [[9.567, 5.524, 0.0], [-9.567, 5.524, 0.0], [0.0, 0.0, 46.23]], "sites_fractional": [["Ga", 0.9964, 0.4971, 0.6045], ["Ga", 0.1665, 0.8291, 0.6069], ["Ga", 0.0127, 0.9953, 0.6114], ["Ga", 0.1609, 0.3198, 0.6085], ["Ga", 0.327, 0.6591, 0.6066], ["Ga", 0.3377, 0.1684, 0.6048], ["Ga", 0.4945, 0.4952, 0.6046], ["Ga", 0.6653, 0.8245, 0.6083], ["Ga", 0.5004, 0.9977, 0.6073], ["Ga", 0.6674, 0.334, 0.6048], ["Ga", 0.8312, 0.6651, 0.6068], ["Ga", 0.8339, 0.16, 0.605], ["N", 0.1677, 0.6662, 0.5922], ["N", 0.3338, 0.9968, 0.5941], ["N", 0.1674, 0.1617, 0.5924], ["N", 0.3253, 0.4933, 0.5931], ["N", 0.4974, 0.8277, 0.5941], ["N", 0.5012, 0.3335, 0.5909], ["N", 0.6622, 0.6611, 0.5924], ["N", 0.8386, 0.9913, 0.5945], ["N", 0.6665, 0.1645, 0.5929], ["N", 0.8319, 0.5005, 0.5918], ["N", 0.0023, 0.829, 0.5935], ["N", 0.9997, 0.3292, 0.5934], ["Ga", 0.1673, 0.6674, 0.5503], ["Ga", 0.3333, 0.9993, 0.551], ["Ga", 0.1657, 0.1657, 0.5509], ["Ga", 0.3315, 0.4988, 0.5508], ["Ga", 0.4999, 0.8323, 0.5513], ["Ga", 0.5002, 0.3337, 0.5496], ["Ga", 0.6664, 0.6664, 0.5506], ["Ga", 0.835, 0.9976, 0.5518], ["Ga", 0.6666, 0.1664, 0.5506], ["Ga", 0.833, 0.5009, 0.5502], ["Ga", 0.0004, 0.8338, 0.5513], ["Ga", 0.0007, 0.3327, 0.5508], ["N", 0.0, 0.5, 0.5369], ["N", 0.1667, 0.8333, 0.5369], ["N", 0.0, 0.0, 0.5369], ["N", 0.1667, 0.3333, 0.5369], ["N", 0.3333, 0.6667, 0.5369], ["N", 0.3333, 0.1667, 0.5369], ["N", 0.5, 0.5, 0.5369], ["N", 0.6667, 0.8333, 0.5369], ["N", 0.5, 0.0, 0.5369], ["N", 0.6667, 0.3333, 0.5369], ["N", 0.8333, 0.6667, 0.5369], ["N", 0.8333, 0.1667, 0.5369], ["Ga", 0.0, 0.5, 0.4946], ["Ga", 0.1667, 0.8333, 0.4946], ["Ga", 0.0, 0.0, 0.4946], ["Ga", 0.1667, 0.3333, 0.4946], ["Ga", 0.3333, 0.6667, 0.4946], ["Ga", 0.3333, 0.1667, 0.4946], ["Ga", 0.5, 0.5, 0.4946], ["Ga", 0.6667, 0.8333, 0.4946], ["Ga", 0.5, 0.0, 0.4946], ["Ga", 0.6667, 0.3333, 0.4946], ["Ga", 0.8333, 0.6667, 0.4946], ["Ga", 0.8333, 0.1667, 0.4946], ["N", 0.1667, 0.6667, 0.4807], ["N", 0.3333, 1.0, 0.4807], ["N", 0.1667, 0.1667, 0.4807], ["N", 0.3333, 0.5, 0.4807], ["N", 0.5, 0.8333, 0.4807], ["N", 0.5, 0.3333, 0.4807], ["N", 0.6667, 0.6667, 0.4807], ["N", 0.8333, 1.0, 0.4807], ["N", 0.6667, 0.1667, 0.4807], ["N", 0.8333, 0.5, 0.4807], ["N", 0.0, 0.8333, 0.4807], ["N", 1.0, 0.3333, 0.4807], ["Ga", 0.1667, 0.6667, 0.4384], ["Ga", 0.3333, 1.0, 0.4384], ["Ga", 0.1667, 0.1667, 0.4384], ["Ga", 0.3333, 0.5, 0.4384], ["Ga", 0.5, 0.8333, 0.4384], ["Ga", 0.5, 0.3333, 0.4384], ["Ga", 0.6667, 0.6667, 0.4384], ["Ga", 0.8333, 1.0, 0.4384], ["Ga", 0.6667, 0.1667, 0.4384], ["Ga", 0.8333, 0.5, 0.4384], ["Ga", 0.0, 0.8333, 0.4384], ["Ga", 1.0, 0.3333, 0.4384], ["N", 0.0, 0.5, 0.4245], ["N", 0.1667, 0.8333, 0.4245], ["N", 0.0, 0.0, 0.4245], ["N", 0.1667, 0.3333, 0.4245], ["N", 0.3333, 0.6667, 0.4245], ["N", 0.3333, 0.1667, 0.4245], ["N", 0.5, 0.5, 0.4245], ["N", 0.6667, 0.8333, 0.4245], ["N", 0.5, 0.0, 0.4245], ["N", 0.6667, 0.3333, 0.4245], ["N", 0.8333, 0.6667, 0.4245], ["N", 0.8333, 0.1667, 0.4245], ["Ga", 0.0, 0.5, 0.3822], ["Ga", 0.1667, 0.8333, 0.3822], ["Ga", 0.0, 0.0, 0.3822], ["Ga", 0.1667, 0.3333, 0.3822], ["Ga", 0.3333, 0.6667, 0.3822], ["Ga", 0.3333, 0.1667, 0.3822], ["Ga", 0.5, 0.5, 0.3822], ["Ga", 0.6667, 0.8333, 0.3822], ["Ga", 0.5, 0.0, 0.3822], ["Ga", 0.6667, 0.3333, 0.3822], ["Ga", 0.8333, 0.6667, 0.3822], ["Ga", 0.8333, 0.1667, 0.3822], ["N", 0.1667, 0.6667, 0.3684], ["N", 0.3333, 1.0, 0.3684], ["N", 0.1667, 0.1667, 0.3684], ["N", 0.3333, 0.5, 0.3684], ["N", 0.5, 0.8333, 0.3684], ["N", 0.5, 0.3333, 0.3684], ["N", 0.6667, 0.6667, 0.3684], ["N", 0.8333, 1.0, 0.3684], ["N", 0.6667, 0.1667, 0.3684], ["N", 0.8333, 0.5, 0.3684], ["N", 0.0, 0.8333, 0.3684], ["N", 1.0, 0.3333, 0.3684], ["H", 0.3333, 1.0, 0.3463], ["H", 0.1667, 0.1667, 0.3463], ["H", 0.3333, 0.5, 0.3463], ["H", 0.5, 0.8333, 0.3463], ["H", 0.6667, 0.6667, 0.3463], ["H", 0.6667, 0.1667, 0.3463], ["H", 0.8333, 0.5, 0.3463], ["H", 0.0, 0.8333, 0.3463], ["H", 1.0, 0.3333, 0.3463], ["Ga", 0.0045, 0.5024, 0.0003], ["Ga", 0.167, 0.8379, 0.0014], ["Ga", 0.0001, 0.0051, 0.9999], ["Ga", 0.1647, 0.3331, 0.0026], ["Ga", 0.3344, 0.6726, 0.9999], ["Ga", 0.3369, 0.1716, 0.9977], ["Ga", 0.497, 0.5023, 0.9987], ["Ga", 0.6687, 0.8416, 0.0005], ["Ga", 0.5017, 0.003, 0.0005], ["Ga", 0.6692, 0.3369, 0.0011], ["Ga", 0.8313, 0.6703, 0.9993], ["Ga", 0.8374, 0.1724, 0.0009], ["N", 0.1675, 0.671, 0.0142], ["N", 0.3341, 0.0055, 0.0141], ["N", 0.1703, 0.1674, 0.0139], ["N", 0.3322, 0.5045, 0.0136], ["N", 0.5011, 0.8367, 0.0144], ["N", 0.5021, 0.3391, 0.0136], ["N", 0.6639, 0.6697, 0.0127], ["N", 0.8354, 0.0051, 0.0151], ["N", 0.6695, 0.1697, 0.0143], ["N", 0.8371, 0.5058, 0.0128], ["N", 0.9981, 0.8358, 0.0131], ["N", 0.0012, 0.3364, 0.0155], ["Ga", 0.167, 0.6671, 0.0562], ["Ga", 0.3337, 0.0016, 0.056], ["Ga", 0.1676, 0.166, 0.056], ["Ga", 0.3337, 0.5012, 0.0559], ["Ga", 0.5003, 0.834, 0.0562], ["Ga", 0.4995, 0.3338, 0.0557], ["Ga", 0.6658, 0.6668, 0.0555], ["Ga", 0.8337, 0.0008, 0.0565], ["Ga", 0.6671, 0.1665, 0.0562], ["Ga", 0.8341, 0.501, 0.0557], ["Ga", 0.9995, 0.8337, 0.0558], ["Ga", 0.9998, 0.3334, 0.0569], ["N", 0.0, 0.5, 0.07], ["N", 0.1667, 0.8333, 0.07], ["N", 0.0, 0.0, 0.07], ["N", 0.1667, 0.3333, 0.07], ["N", 0.3333, 0.6667, 0.07], ["N", 0.3333, 0.1667, 0.07], ["N", 0.5, 0.5, 0.07], ["N", 0.6667, 0.8333, 0.07], ["N", 0.5, 0.0, 0.07], ["N", 0.6667, 0.3333, 0.07], ["N", 0.8333, 0.6667, 0.07], ["N", 0.8333, 0.1667, 0.07], ["Ga", 0.0, 0.5, 0.1124], ["Ga", 0.1667, 0.8333, 0.1124], ["Ga", 0.0, 0.0, 0.1124], ["Ga", 0.1667, 0.3333, 0.1124], ["Ga", 0.3333, 0.6667, 0.1124], ["Ga", 0.3333, 0.1667, 0.1124], ["Ga", 0.5, 0.5, 0.1124], ["Ga", 0.6667, 0.8333, 0.1124], ["Ga", 0.5, 0.0, 0.1124], ["Ga", 0.6667, 0.3333, 0.1124], ["Ga", 0.8333, 0.6667, 0.1124], ["Ga", 0.8333, 0.1667, 0.1124], ["N", 0.1667, 0.6667, 0.1262], ["N", 0.3333, 1.0, 0.1262], ["N", 0.1667, 0.1667, 0.1262], ["N", 0.3333, 0.5, 0.1262], ["N", 0.5, 0.8333, 0.1262], ["N", 0.5, 0.3333, 0.1262], ["N", 0.6667, 0.6667, 0.1262], ["N", 0.8333, 1.0, 0.1262], ["N", 0.6667, 0.1667, 0.1262], ["N", 0.8333, 0.5, 0.1262], ["N", 0.0, 0.8333, 0.1262], ["N", 1.0, 0.3333, 0.1262], ["Ga", 0.1667, 0.6667, 0.1685], ["Ga", 0.3333, 1.0, 0.1685], ["Ga", 0.1667, 0.1667, 0.1685], ["Ga", 0.3333, 0.5, 0.1685], ["Ga", 0.5, 0.8333, 0.1685], ["Ga", 0.5, 0.3333, 0.1685], ["Ga", 0.6667, 0.6667, 0.1685], ["Ga", 0.8333, 1.0, 0.1685], ["Ga", 0.6667, 0.1667, 0.1685], ["Ga", 0.8333, 0.5, 0.1685], ["Ga", 0.0, 0.8333, 0.1685], ["Ga", 1.0, 0.3333, 0.1685], ["N", 0.0, 0.5, 0.1824], ["N", 0.1667, 0.8333, 0.1824], ["N", 0.0, 0.0, 0.1824], ["N", 0.1667, 0.3333, 0.1824], ["N", 0.3333, 0.6667, 0.1824], ["N", 0.3333, 0.1667, 0.1824], ["N", 0.5, 0.5, 0.1824], ["N", 0.6667, 0.8333, 0.1824], ["N", 0.5, 0.0, 0.1824], ["N", 0.6667, 0.3333, 0.1824], ["N", 0.8333, 0.6667, 0.1824], ["N", 0.8333, 0.1667, 0.1824], ["Ga", 0.0, 0.5, 0.2247], ["Ga", 0.1667, 0.8333, 0.2247], ["Ga", 0.0, 0.0, 0.2247], ["Ga", 0.1667, 0.3333, 0.2247], ["Ga", 0.3333, 0.6667, 0.2247], ["Ga", 0.3333, 0.1667, 0.2247], ["Ga", 0.5, 0.5, 0.2247], ["Ga", 0.6667, 0.8333, 0.2247], ["Ga", 0.5, 0.0, 0.2247], ["Ga", 0.6667, 0.3333, 0.2247], ["Ga", 0.8333, 0.6667, 0.2247], ["Ga", 0.8333, 0.1667, 0.2247], ["N", 0.1667, 0.6667, 0.2386], ["N", 0.3333, 1.0, 0.2386], ["N", 0.1667, 0.1667, 0.2386], ["N", 0.3333, 0.5, 0.2386], ["N", 0.5, 0.8333, 0.2386], ["N", 0.5, 0.3333, 0.2386], ["N", 0.6667, 0.6667, 0.2386], ["N", 0.8333, 1.0, 0.2386], ["N", 0.6667, 0.1667, 0.2386], ["N", 0.8333, 0.5, 0.2386], ["N", 0.0, 0.8333, 0.2386], ["N", 1.0, 0.3333, 0.2386], ["H", 0.3333, 1.0, 0.2606], ["H", 0.1667, 0.1667, 0.2606], ["H", 0.3333, 0.5, 0.2606], ["H", 0.5, 0.8333, 0.2606], ["H", 0.6667, 0.6667, 0.2606], ["H", 0.6667, 0.1667, 0.2606], ["H", 0.8333, 0.5, 0.2606], ["H", 0.0, 0.8333, 0.2606], ["H", 1.0, 0.3333, 0.2606], ["N", 0.0996, 0.6023, 0.6959], ["O", 0.7284, 0.5874, 0.7391], ["Ta", 0.118, 0.5133, 0.7283], ["O", 0.6008, 0.4626, 0.8531], ["Ta", 0.8121, 0.7056, 0.9206], ["O", 0.8139, 0.127, 0.6442], ["N", 0.6822, 0.6431, 0.7947], ["Si", 0.5293, 0.2263, 0.77], ["O", 0.9949, 0.5265, 0.6425], ["O", 0.4035, 0.6929, 0.7823], ["Ta", 0.3105, 0.3378, 0.9378], ["O", 0.0018, 0.7888, 0.6902], ["O", 0.8081, 0.6723, 0.9593], ["O", 0.2565, 0.4913, 0.7038], ["Ta", 0.4712, 0.9879, 0.8198], ["O", 0.2157, 0.4321, 0.9175], ["O", 0.5732, 0.3848, 0.776], ["N", 0.257, 0.0442, 0.6909], ["O", 0.687, 0.9814, 0.9072], ["Si", 0.3544, 0.53, 0.7762], ["Si", 0.4013, 0.0915, 0.714], ["N", 0.9425, 0.329, 0.7973], ["N", 0.1768, 0.5051, 0.8379], ["N", 0.6239, 0.2149, 0.9024], ["Ta", 0.136, 0.8118, 0.7809], ["O", 0.333, 0.9215, 0.7813], ["Si", 0.6132, 0.5395, 0.7656], ["O", 0.4519, 0.4832, 0.9593], ["O", 0.3421, 0.3138, 0.6866], ["Ta", 0.2981, 0.4555, 0.6675], ["O", 0.0686, 0.6527, 0.8603], ["O", 0.6627, 0.3159, 0.9616], ["O", 0.4948, 0.1563, 0.8024], ["N", 0.0944, 0.6476, 0.8031], ["Ta", 0.0076, 0.2738, 0.8327], ["O", 0.8674, 0.1888, 0.9608], ["Ta", 0.3155, 0.8401, 0.9402], ["O", 0.1028, 0.9943, 0.8638], ["O", 0.2654, 0.6095, 0.648], ["Ta", 0.9779, 0.9357, 0.8328], ["N", 0.1021, 0.0113, 0.6484], ["O", 0.5298, 0.2312, 0.6965], ["N", 0.5705, 0.0488, 0.8574], ["Ta", 0.7389, 0.583, 0.8255], ["O", 0.3162, 0.8134, 0.8348], ["Si", 0.2367, 0.1661, 0.665], ["O", 0.9657, 0.3184, 0.7248], ["O", 0.1711, 0.8, 0.6501], ["Ta", 0.7601, 0.9455, 0.7322], ["O", 0.5647, 0.9493, 0.7932], ["Ta", 0.5149, 0.1755, 0.9414], ["O", 0.3788, 0.2128, 0.6438], ["Si", 0.1274, 0.6307, 0.6613], ["O", 0.8269, 0.7182, 0.6439], ["O", 0.3618, 0.4625, 0.807], ["O", 0.7312, 0.0449, 0.7014], ["Ta", 0.8343, 0.0161, 0.9392], ["O", 0.5166, 0.9956, 0.6474], ["O", 0.2051, 0.4577, 0.7607], ["Si", 0.7194, 0.7207, 0.667], ["O", 0.4151, 0.3593, 0.8977], ["O", 0.2102, 0.7205, 0.9085], ["Ta", 0.8866, 0.7454, 0.7237], ["O", 0.3914, 0.1492, 0.8632], ["O", 0.6869, 0.8883, 0.9617], ["O", 0.1748, 0.1688, 0.9121], ["N", 0.646, 0.8114, 0.6503], ["O", 0.573, 0.8209, 0.7384], ["Ta", 0.2385, 0.1777, 0.8753], ["O", 0.8971, 0.893, 0.7441], ["Si", 0.5224, 0.4975, 0.8787], ["O", 0.8649, 0.886, 0.9128], ["O", 0.6375, 0.6032, 0.9016], ["O", 0.0343, 0.484, 0.9621], ["O", 0.9465, 0.6722, 0.9052], ["O", 0.4672, 0.4921, 0.6448], ["O", 0.8391, 0.7527, 0.846], ["O", 0.7808, 0.8139, 0.6969], ["Si", 0.3024, 0.4636, 0.8395], ["O", 0.9525, 0.491, 0.7575], ["Si", 0.058, 0.6242, 0.8947], ["O", 0.6586, 0.3655, 0.6434], ["Si", 0.1758, 0.6562, 0.8354], ["N", 0.1675, 0.2876, 0.6496], ["O", 0.8758, 0.2666, 0.8582], ["Ta", 0.8521, 0.2559, 0.7583], ["N", 0.8156, 0.0728, 0.7616], ["O", 0.1548, 0.3069, 0.9628], ["O", 0.4029, 0.1589, 0.7462], ["O", 0.6451, 0.5617, 0.6824], ["Si", 0.9585, 0.4911, 0.7929], ["Si", 0.1303, 0.9053, 0.6716], ["O", 0.4315, 0.5543, 0.8621], ["O", 0.4358, 0.9685, 0.7228], ["Ta", 0.7379, 0.1432, 0.8865], ["Ta", 0.539, 0.368, 0.6705], ["O", 0.0331, 0.7625, 0.7468], ["O", 0.1763, 0.8404, 0.9611], ["N", 0.0743, 0.914, 0.8016], ["N", 0.9364, 0.0802, 0.8269], ["O", 0.47, 0.5285, 0.7542], ["O", 0.6675, 0.227, 0.757], ["N", 0.4839, 0.0104, 0.96], ["O", 0.9924, 0.4635, 0.9047], ["N", 0.3612, 0.2004, 0.9558], ["Ta", 0.0376, 0.3656, 0.9337], ["Ta", 0.6671, 0.9896, 0.6637], ["O", 0.3801, 0.0022, 0.9084], ["O", 0.9184, 0.1937, 0.9101], ["O", 0.2435, 0.7108, 0.7451], ["O", 0.9741, 0.0094, 0.961], ["Ta", 0.4238, 0.8385, 0.7569], ["Si", 0.4805, 0.0956, 0.8814], ["O", 0.3452, 0.7149, 0.9608], ["O", 0.8274, 0.4895, 0.8098], ["N", 0.2003, 0.291, 0.85]]}, "definitions": "The barrier for holes is the channel's valence edge less the insulator's, and that for electrons is the insulator's conduction edge less the channel's. By our own rule, the glass's valence edge passes over one filled level for every 20 anions, which in oxides usually puts it 0.2 to 0.7 eV under the highest, and with nitrogen can put it further. Its conduction edge passes over up to as many empty levels that are spread over fewer than ten atoms.", "notes_on_the_results": {"known_limit": "Against 12 measured cases on GaN and SiC, ten of this method's conduction edges were within about 0.8 eV, as often high as low. MgO's was about 3 eV too low, and that of an oxide of Al and Ti 1.5 eV too high. So a change in the barrier for electrons between insulators was no better than predicting none. "}, "run_times": ["r²SCAN and HSE06 on the channel's crystal (4 atoms): 11 s on 16 vCPUs (Intel Xeon).", "melt, quench and vibrations of the glass with PET-MAD, 6 runs (108 atoms): 2,332 to 2,418 s each on 4 vCPUs (AMD EPYC).", "r²SCAN relaxation of the glass in the DFT code, 6 runs (108 atoms): 131 to 541 s each on 16 vCPUs (AMD EPYC).", "levels of the glass in the DFT code, once with HSE06 and twice with dielectric-dependent PBE0, 6 runs (108 atoms): 228 to 538 s each on 16 vCPUs (AMD EPYC, Intel Xeon).", "melt and quench of the insulator on the channel with PET-MAD, 10 runs (284 atoms): 704 to 1,969 s each on 16 vCPUs (AMD EPYC, Intel Xeon).", "r²SCAN relaxation of the stack in the DFT code, 10 runs (374 atoms): 364 to 1,286 s each on 16 vCPUs (AMD EPYC, Intel Xeon)."]}